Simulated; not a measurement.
{"formula": "Ba2ZnF6", "space_group": "I4/mmm", "property": "point defect", "of": {"defect": "Zn vacancy"}, "method": {"name": "r²SCAN supercell at one k-point, searched from several starting structures in PBEsol, corrected for its size, and set against HSE06's band edges", "program": "VASP 6.6.1, with our DFT code for the band edges and the permittivity, and pydefect 0.10.1 for the correction", "known_error": "This sort of defect wasn't checked systematically, but donors' levels deeper than 0.1 eV were 0.4 eV from measured ones on average, and anion vacancies' 0.6 eV; formation energies were 0.5 eV off for Schottky and Frenkel pairs, nearly all in halides, and a like calculation of neutral oxygen vacancies was 0.8 eV off."}, "notes": ["Charges from +2 to −2 were calculated, in a supercell of 81 atoms whose images lie 11.8 Å apart. There, at one mean-value k-point, away from Γ, VASP relaxed 19 defect structures with PBEsol, and then, with r²SCAN, the best at each charge that the defect held. A relaxation stops, often at its first step in the second functional, once it is predicted to gain under 4 meV more in the first or 8 meV in the second, and that gain is counted. One that runs out of steps may have up to 50 meV left. The size correction (after Kumagai and Oba) uses a static permittivity of 14.6 to 15.9 by axis.", "The remaining notes are on the crystal's structure and ground state.", "The gap of a halide in r²SCAN is typically 25 to 35% too narrow, by our tests."], "caution": "Some of these results are doubtful; see the notes after them.", "structure": {"cell": {"a": 4.122, "c": 15.965}, "sites": [["Ba", "4e", 0, 0, 0.3496], ["Zn", "2a", 0, 0, 0], ["F", "4c", 0, 0.5, 0], ["F", "4d", 0, 0.5, 0.25], ["F", "4e", 0, 0, 0.1212]], "relaxed_in": "r²SCAN", "starting_structure": "a calculated one from the Materials Project"}, "values": {"stable_charges": null, "transition_levels": null, "formation_energy_with_fermi_level_at_valence_band_top_eV": null, "formation_energy_with_fermi_level_in_mid_gap_eV": null}, "ground_state": {"method": "r²SCAN", "program": "our DFT code", "energy_above_hull_meV_per_atom": 4, "magnetic_order": "none"}, "notes_on_the_results": {"notes": ["The band edges are HSE06's, by our DFT code, 7.3 eV apart. Aligned by the mean electrostatic potential, HSE06's valence-band top lies 1.30 eV below r²SCAN's, and its conduction-band bottom 0.38 eV above r²SCAN's, whose gap is 5.65 eV with the supercell's settings. Unless it is said below, a deep level stays put while those edges move, so its depth changes by that edge's shift.", "The defect's levels aren't settled, since at a charge of 0 a run didn't finish or didn't settle.", "The study goes on without counting those runs of the defect, so none of the numbers below is settled. As the Fermi level rises through the gap, the defect's charge goes from 0 to −1, then −2. (0/−1) isn't settled: at a charge of 0, a state that holds its hole may be missing. (−1/−2) lies 1.54 eV above the valence-band top and 5.79 eV below the conduction-band bottom. It isn't known whether the defect can turn positive.", "At a charge of −2, its 6 nearest F (at first 1.94 to 2.06 Å away) move about 0.15 Å outwards. At a charge of −1, with one unpaired electron and 58% of the atoms' spin on four F and four Zn, its 6 nearest F (at first 1.94 to 2.06 Å away) move about 0.15 Å outwards.", "Formation energy, not settled: −2.13 eV with the Fermi level in mid-gap (3.50 eV or less at the valence-band top and −9.46 eV at the conduction-band bottom), under the conditions of growth that favour the defect most, with a chemical potential, counted from the element at 0 K, of −5.73 eV for Zn, in equilibrium with F₂ gas at 1000 K and 1 bar, solid BaF₂ from the Materials Project and solid Ba₆Zn₇F₂₆ from the Materials Project. Under the conditions that favour it least, it costs 5.73 eV more. Where the energy is below zero, the defect would form until it had moved the Fermi level. These energies put the crystal 4 meV per atom above its competing phases of other formulas, which is within the functional's error, so it is taken as level with them, which narrows the chemical potentials' range or fixes them.", "At a charge of −1 the defect can capture an electron from the conduction-band bottom, which frees 5.79 eV. Its luminescence isn't settled, since its levels aren't, so these numbers are only for information. The atoms then move, by 2.3 amu^½ Å in mass-weighted distance, and give 0.71 eV to phonons, so the emission peaks at 5.08 eV. Of that relaxation, 0.56 eV is the correction for the cell's size, mostly for the ions' polarisation beyond it. The motion and its forces are only those within the cell. By the forces that set off that motion, the phonons' mean energy is 39 meV, and so the Huang–Rhys factor is 18. That makes the band 0.39 eV wide at half its height in the cold, and 0.49 eV at 300 K. The two states' parabolas cross 9.1 eV up, which is the classical barrier to capture without light. Any error in HSE06's gap passes into these energies.", "At a charge of +2, +1 and 0 at least one starting structure didn't settle, or rearranged the whole cell, and is left out. At a charge of 0 or above, the vacancy's holes can bond the anions around it in many ways. So further starting structures brought those anions together, or moved one towards the empty site. The most promising new structures, if any, were also relaxed in r²SCAN, and count where it finds them clearly lower. A still lower one isn't ruled out. Not every starting structure settled in the search for a distortion that traps a hole at a charge of −2, so a lower state at a charge of −1 may have been missed.", "These further numbers aren't settled. By r²SCAN's own states, at 0, −1 and −2, (0/−1) lies 1.53 eV inside the valence band. A carrier in a wide orbital is counted from its band edge there, and moves with it from r²SCAN to HSE06. The energy of so spread a hole depends on the cell. At its one k-point, the perfect crystal's highest filled level lies 0.07 eV below the valence-band top. At a charge of −1 the search for a trapped hole found one that is bound by 2.22 eV, but without the hole that structure relaxes in PBEsol to 0.40 eV below the counted one at −2. The distortion that traps the hole costs 1.87 eV, so that its light would peak at 3.25 eV.", "Another form of this crystal is 5 meV per atom lower, so this one may be unstable to a distortion that this supercell can't hold."]}, "run_times": {"this_property": ["Our DFT code, r²SCAN single point (9 atoms, 64 k-points): 5 s on 4 vCPUs (AMD EPYC).", "Our DFT code, HSE06 single point with band energies (9 atoms, 75 k-points, bands at 1 k-point): 26 s on 16 vCPUs (AMD EPYC).", "Our DFT code, r²SCAN single point with band energies (9 atoms, 147 k-points, bands at 4 k-points): 6 s on 4 vCPUs (AMD EPYC).", "Our DFT code, r²SCAN DFPT Γ-point phonons, permittivity and Born charges with their ground state (9 atoms, 64 k-points, further k-points of its own for the field's response): 30 s on 4 vCPUs (AMD EPYC).", "pydefect, finite-size charge corrections, 19 runs: 2 to 6 s each on 4 vCPUs, summing to 72 s.", "Its runs, timed or not, include those on the perfect crystal, and any on an element, but not those behind its hull of competing phases."]}}